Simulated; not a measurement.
{"formula": "KFe(SO4)2", "space_group": "C2/m", "property": "band gap and magnetic moments under pressure", "method": {"name": "r²SCAN+U (U = 2.5 eV on Fe), from cells of slightly less and more volume with the shape and atoms relaxed, at 0 K", "program": "dft", "known_error": "In our tests of r²SCAN on nine mostly stiff crystals without moments, the gap's dE/d ln V was on average 1.0 eV from the measured one and its dE/dP 7 meV per GPa, though a soft crystal's error per GPa can be many times that, and those tests say nothing of a magnet's slopes."}, "notes": ["The remaining notes are on the crystal's structure and ground state.", "In our tests on oxides, the gap in r²SCAN with a U missed measured ones by 0.5 eV on average, and was about as often too wide as too narrow.", "r²SCAN+U can choose the wrong magnetic order, or give one to a crystal that really has none."], "caution": "Some of these results are doubtful; see the notes after them.", "structure": {"cell": {"a": 8.153, "b": 5.19, "c": 7.867, "beta": 95.31}, "sites": [["K", "2a", 0, 0, 0], ["Fe", "2c", 0, 0, 0.5], ["S", "4i", 0.372, 0, 0.7025], ["O", "4i", 0.2398, 0, 0.5605], ["O", "4i", 0.3128, 0, 0.8702], ["O", "8j", 0.0232, 0.2676, 0.317]], "relaxed_in": "r²SCAN+U (U = 2.5 eV on Fe)", "starting_structure": "a measured one from the Crystallography Open Database"}, "values": {"gap_slope_with_pressure_meV_per_GPa": null, "gap_slope_with_log_volume_eV": null, "least_direct_gap_slope_with_log_volume_eV": -1.03, "log_moment_slope_with_log_volume": 0.0, "hydrostatic_bulk_modulus_GPa": 31.1}, "ground_state": {"method": "r²SCAN+U", "program": "dft", "energy_above_hull_meV_per_atom": 0, "band_gap_eV": 2.55, "magnetic_order": "antiferromagnetic"}, "notes_on_the_results": {"notes": ["With 2% less and more volume (steps of 0.02 in ln V), and the shape and atoms relaxed, in the same magnetic order, the pressure changes by +0.65 and −0.59 GPa, which is a bulk modulus of 31.1 GPa. Each 1% of volume changes a by 0.39%, b by 0.03% and c by 0.54%, and the angles too.", "The r²SCAN+U gap changes by +21 meV when squeezed and by −31 meV when stretched. Those make no single slope, as the bottom of the conduction bands moves to another k-point when squeezed. The squeezed side alone gives a dE/d ln V of −1.04 eV and the stretched side −1.53, and neither counts as a result.", "The least direct gap changes by +20 meV when squeezed and by −21 meV when stretched, so its dE/d ln V is −1.03 eV and its dE/dP is 33.2 meV per GPa.", "The integral of the spin density's size, which is 0.41 μB per atom, changes by −0.01% when squeezed and by +0.01% when stretched, so d ln m/d ln V is 0.00."]}, "run_times": {"this_property": ["r²SCAN+U relaxation in a fixed cell, 11 runs (24 atoms, 120 k-points, spin-polarised): from 42 s (3 steps) to 91 s (6 steps) on 16 vCPUs (AMD EPYC), summing to 12 min.", "r²SCAN+U single point with band energies, 3 runs (24 atoms, 120 k-points, bands at 69 k-points, spin-polarised): 34 to 36 s each on 16 vCPUs (AMD EPYC), summing to 1.8 min.", "Together these used 3.8 vCPU-hours."]}}